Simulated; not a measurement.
{"property": "hyperfine couplings of a paramagnetic defect, as ESR and ENDOR would see them", "host": "SiGe, ordered as zinc blende (the real alloy is random)", "formula": "SiGe", "defect": "Mn on a site of Si", "symbol": "Mn_Si", "charge": -2, "spin_S": "5/2", "method": "Every coupling is calculated by DFT, and not measured, in the plane-wave PAW program VASP 6.6.1 (a patched build), with the tensors as in Szász, Hornos, Marsman and Gali (Phys. Rev. B 88, 075202). Each is under its method's name: the screened hybrid HSE06; DD-PBE0, an unscreened hybrid with a share of 1/ε∞ = 0.081 of exact exchange (with ε∞ from HSE06 in our DFT code); the meta-GGA r²SCAN; or the GGA PBEsol. With less exact exchange a trapped carrier tends to spread further. The cell has 216 sites, on r²SCAN's lattice from our DFT code, with the Γ point alone, a cutoff of 400 eV and the PAW files Ge_GW, Mn_pv and Si_GW. The starting structure and the spin came from an earlier search over sites, shapes and spins, in r²SCAN and HSE06 in our DFT code. HSE06 relaxed it at that spin, aiming at forces under 0.05 eV/Å. Each method was then made self-consistent at that one structure and spin, from HSE06's orbitals. To show the one k-point's error, which is probably smaller in the hybrids, PBEsol was also run on a 2×2×2 Monkhorst–Pack mesh. The contact term includes VASP's perturbative term for the core's polarisation at Mn, which VASP finds with a GGA's potential in every method. It leaves out the frozen core's polarisation at Ge and Si. No quadrupole coupling is given for Ge, as the field gradient there depends too much on the PAW file or on spin–orbit coupling. No zero-field splitting is given, since this method can't give one for spins on heavier atoms or on separate anions. The calculation is scalar-relativistic, with no spin–orbit coupling, and so has no g shift and no orbital term. It has no vibrations either. Nuclear spins, moments and abundances are from EasySpin's table, after Stone (IAEA INDC(NDS)-0658 and 0650).", "lab_check": "For transition-metal guests' own nuclei, the method missed its check against 28 measured couplings: HSE06's median error in a coupling's size was 39%, with 8 within 30%. DD-PBE0's was 39%, r²SCAN's 51% and PBEsol's 48%. Even the 16 d³ and d⁵ ions of V to Fe, which have little orbital moment, were all too small in size in HSE06, by 30 to 57%. The 5 d⁷ and d⁸ ions of Co, Ni and Cu, whose orbital term is left out, were all too large, by 15 to 216%. For nuclei other than transition-metal guests' own, the method passed its check against 73 measured couplings of 45 centres: HSE06's median error in a coupling's size was 7%, with 65 within 30%. DD-PBE0's was 7%, r²SCAN's 10% and PBEsol's 19%. HSE06's median error in 16 measured quadrupole couplings' sizes was 8%, and 58 of 71 centres had the point group of their source's model. Signs weren't checked, and many of the measured values were read from abstracts or from others' tables. Another 8 measured centres have no finished calculation.", "known_error": "In tests in HSE06 on a few centres, the largest coupling of the atom with the most spin changed by up to 7% in a cell twice as large (5 centres, in SiC, AlN, Si₃N₄ and HfO₂), by up to 3% with a higher cutoff and finer grids (9 centres), and by under 1% when relaxed further (10). In the first two of those tests, weaker couplings changed by up to 11% and 6%. All of those were at the Γ point. For five more centres in smaller cells of InGaZnO₄, In₂O₃ and ZnO, three of them at a mean-value point, the higher cutoff and finer grids changed none by over 4%. In narrower gaps the spin reaches further, and the errors are larger: for Se⁺ in Si, in PBEsol, 512 sites on a mesh changed the nearest Si's coupling by about 20%, and a weaker one by over a factor of two. Each PAW file was tested on a few small radicals or free ions, against all-electron X2C in PySCF in the same functional, with the coupling's operator by our own code. Each isotope below has VASP's error in a for the worst test with s-like spin, and for the worst with pure p or d spin, whose a comes from polarisation alone, where there was such a test. Those errors are percentages of the all-electron HSE06 value, and a positive one lies on the side away from zero. With p or d spin, much of r²SCAN's and PBEsol's difference from HSE06 in a is this error in the core's treatment, so b and the atoms' spins compare the functionals more fairly. The field gradients weren't tested in that way. Quadrupole couplings of B, Zn, Ga, Ge and In may be somewhat off. Searching 47 defects again, with three times the random moves, found a state that was over 0.1 eV lower at 5 of their 154 stable charges (3%), all in oxides.", "definitions": "Couplings are for H = S·A·I, with the state's whole spin S, and include the sign of the isotope's magnetic moment. The isotropic part a is the contact term. The axial part b is half of the dipolar principal value of largest size, so an axial tensor has a + 2b along its axis and a − b across it. At g = 2, 28.0 MHz splits a line by 1 mT. Vzz is the electric field gradient's principal value of largest size, and η is |Vxx − Vyy|/|Vzz|. In the methods other than HSE06, b and Vzz are from the principal values whose axes lie nearest to HSE06's. An atom's spin is the net spin, in electrons, of all the space that is nearer to it than to any other atom, so a vacancy's is shared among its neighbours. The parts by angular momentum are those within its PAW sphere, which misses much of a diffuse orbital and can take in some of a neighbour's. Places are in Å from the defect's middle. They and the axes are in the Cartesian frame of the primitive cell below. A small v is a vacancy.", "notes": ["In r²SCAN the spin has clearly less symmetry than the point group given, so the values there are means over unlike nuclei or directions.", "Spin lies in the d shell of Mn. Except in high-spin d⁵ and octahedral d³, the missing orbital term can change its couplings by up to a factor of three, or even their sign."], "structure_in_HSE06": {"in_words": "One Mn lies on a 4-fold site of Si, with 4 Ge at 2.46 Å.", "atoms_as_element_x_y_z_spin": ["Mn 0.00 0.00 0.00 4.65", "Ge 1.44 1.41 -1.41 0.01", "Ge -1.42 -1.44 -1.41 0.01", "Ge -1.42 1.41 1.44 0.01", "Ge 1.42 -1.42 1.42 0.01"]}, "spin_on_all_atoms_by_element": {"HSE06": {"Ge": 0.15, "Mn": 4.65, "Si": 0.2}, "DD-PBE0": {"Ge": 0.3, "Mn": 4.4, "Si": 0.29}, "r²SCAN": {"Ge": 0.25, "Mn": 4.47, "Si": 0.28}, "PBEsol": {"Ge": 0.42, "Mn": 4.12, "Si": 0.46}, "PBEsol on the mesh": {"Ge": 0.38, "Mn": 4.2, "Si": 0.42}}, "isotopes": {"⁵⁵Mn": {"I": "5/2", "γ/2π_MHz/T": 10.529, "Q_barn": 0.33, "natural_abundance_percent": 100.0, "tests_on_radicals": {"with pure d spin": {"all_electron_a_in_HSE06_MHz": -291, "VASP's_error_percent": {"HSE06": -9, "r²SCAN": 13, "PBEsol": 0}}}}, "⁷³Ge": {"I": "9/2", "γ/2π_MHz/T": -1.49, "Q_barn": -0.19, "natural_abundance_percent": 7.73, "tests_on_radicals": {"with s-like spin": {"all_electron_a_in_HSE06_MHz": -209, "VASP's_error_percent": {"HSE06": 1, "r²SCAN": -2, "PBEsol": 1}}, "with pure p spin": {"all_electron_a_in_HSE06_MHz": -60.2, "VASP's_error_percent": {"HSE06": -3, "r²SCAN": -14, "PBEsol": 0}}, "VASP's_error_in_b_in_HSE06_percent": 1}}, "²⁹Si": {"I": "1/2", "γ/2π_MHz/T": -8.465, "natural_abundance_percent": 4.6832, "tests_on_radicals": {"with s-like spin": {"all_electron_a_in_HSE06_MHz": -416, "VASP's_error_percent": {"HSE06": 1, "r²SCAN": -5, "PBEsol": 2}}, "with pure p spin": {"all_electron_a_in_HSE06_MHz": -145, "VASP's_error_percent": {"HSE06": 3, "r²SCAN": -15, "PBEsol": 8}}, "VASP's_error_in_b_in_HSE06_percent": -1}}}, "about_the_shells": "No symmetry was imposed on the runs. The approximate point group has those of the crystal's operations that keep the nearby atoms within 0.07 Å (0.2 Å in a flexible network, if its bonds match), and the main spins and their couplings within 15%, in HSE06 or on a mesh if one was run. Spins and tensors are averaged over it, since the supercell and its k-point often have less symmetry than the defect. Where they split like nuclei by more than that, the group found is too low. A shell is the nuclei of one element that lie about as far from the defect's middle and whose principal values match within about 5% of the largest, by symmetry or by chance. Its values are their mean, and its place, neighbours and axis are those of one of them. Only the defect's own atoms, those with the most spin and the most strongly coupled are given, and none that lies nearly as close to the defect's image in the next cell. The values are for one frozen structure, whose spin can be gathered on fewer atoms than ESR finds. A real centre that hops or tunnels between like distortions shows their average, and one on another of the host's sites may differ.", "approximate_point_group": "Td", "shells": [{"nucleus": "⁵⁵Mn", "count": 1, "role": "the defect's own and the one with the most spin in HSE06", "place_Å": "0.00 0.00 0.00", "neighbours": "4 Ge at 2.46 Å", "spin_on_each_atom": {"HSE06": 4.649, "DD-PBE0": 4.404, "r²SCAN": 4.469, "PBEsol": 4.117, "PBEsol on the mesh": 4.195}, "spin_in_its_sphere_in_HSE06": {"s": 0.041, "p": 0.086, "d": 4.147}, "isotropic_a_MHz": {"HSE06": -50.2, "DD-PBE0": -38.7, "r²SCAN": 0.28, "PBEsol": -30.0, "PBEsol on the mesh": -31.1}, "core's_part_of_a_in_HSE06_MHz": -216, "axial_b_MHz": {"HSE06": 0.0, "DD-PBE0": 0.0, "r²SCAN": 0.0, "PBEsol": 0.0, "PBEsol on the mesh": 0.0}, "principal_values_in_HSE06_MHz": [-50.2, -50.2, -50.2], "quadrupole_coupling_eQVzz/h_MHz": {"HSE06": 0.0, "DD-PBE0": 0.0, "r²SCAN": 0.0, "PBEsol": 0.0, "PBEsol on the mesh": 0.0}}, {"nucleus": "⁷³Ge", "count": 4, "place_Å": "1.44 1.41 -1.41", "from_the_nearest_atom_with_the_most_spin_Å": 2.46, "neighbours": "3 Si at 2.37 Å and 1 Mn at 2.46 Å", "spin_on_each_atom": {"HSE06": 0.009, "DD-PBE0": 0.034, "r²SCAN": 0.022, "PBEsol": 0.046, "PBEsol on the mesh": 0.037}, "spin_in_its_sphere_in_HSE06": {"s": -0.009, "p": -0.025, "d": 0.01}, "isotropic_a_MHz": {"HSE06": 5.51, "DD-PBE0": 4.45, "r²SCAN": 4.47, "PBEsol": 5.46, "PBEsol on the mesh": 3.6}, "axial_b_MHz": {"HSE06": 0.13, "DD-PBE0": -0.06, "r²SCAN": 0.02, "PBEsol": -0.16, "PBEsol on the mesh": 0.0}, "principal_values_in_HSE06_MHz": [5.77, 5.38, 5.38], "axis_of_b_in_HSE06": "0.58 0.58 -0.58"}, {"nucleus": "²⁹Si", "count": 12, "place_Å": "2.79 0.03 -2.78", "from_the_nearest_atom_with_the_most_spin_Å": 3.94, "neighbours": "4 Ge at 2.37 to 2.41 Å", "spin_on_each_atom": {"HSE06": 0.014, "DD-PBE0": 0.019, "r²SCAN": 0.018, "PBEsol": 0.019, "PBEsol on the mesh": 0.022}, "spin_in_its_sphere_in_HSE06": {"s": 0.003, "p": 0.003, "d": 0.001}, "isotropic_a_MHz": {"HSE06": -4.56, "DD-PBE0": -5.57, "r²SCAN": -6.0, "PBEsol": -5.56, "PBEsol on the mesh": -7.25}, "axial_b_MHz": {"HSE06": -0.37, "DD-PBE0": -0.41, "r²SCAN": -0.41, "PBEsol": -0.35, "PBEsol on the mesh": -0.39}, "principal_values_in_HSE06_MHz": [-5.3, -4.25, -4.14], "axis_of_b_in_HSE06": "0.64 -0.43 -0.64"}, {"nucleus": "⁷³Ge", "count": 12, "place_Å": "-4.17 4.17 1.39", "from_the_nearest_atom_with_the_most_spin_Å": 6.06, "neighbours": "4 Si at 2.39 to 2.41 Å", "spin_on_each_atom": {"HSE06": 0.007, "DD-PBE0": 0.01, "r²SCAN": 0.01, "PBEsol": 0.011, "PBEsol on the mesh": 0.012}, "spin_in_its_sphere_in_HSE06": {"s": 0.001, "p": 0.004}, "isotropic_a_MHz": {"HSE06": -0.91, "DD-PBE0": -1.35, "r²SCAN": -1.36, "PBEsol": -2.31, "PBEsol on the mesh": -2.17}, "axial_b_MHz": {"HSE06": -0.09, "DD-PBE0": -0.12, "r²SCAN": -0.12, "PBEsol": -0.12, "PBEsol on the mesh": -0.11}, "principal_values_in_HSE06_MHz": [-1.09, -0.83, -0.81], "axis_of_b_in_HSE06": "0.61 -0.61 -0.50"}, {"nucleus": "²⁹Si", "count": 12, "place_Å": "5.57 -5.57 0.01", "from_the_nearest_atom_with_the_most_spin_Å": 7.88, "neighbours": "4 Ge at 2.39 to 2.40 Å", "spin_on_each_atom": {"HSE06": 0.003, "DD-PBE0": 0.005, "r²SCAN": 0.005, "PBEsol": 0.009, "PBEsol on the mesh": 0.008}, "spin_in_its_sphere_in_HSE06": {"p": 0.001}, "isotropic_a_MHz": {"HSE06": -0.52, "DD-PBE0": -0.86, "r²SCAN": -0.99, "PBEsol": -1.36, "PBEsol on the mesh": -1.89}, "axial_b_MHz": {"HSE06": -0.1, "DD-PBE0": -0.15, "r²SCAN": -0.14, "PBEsol": -0.25, "PBEsol on the mesh": -0.13}, "principal_values_in_HSE06_MHz": [-0.72, -0.43, -0.4], "axis_of_b_in_HSE06": "0.68 -0.68 -0.29"}], "agreement_between_methods": {"about": "Each is against HSE06. The overlap is 1 − Σ|s − s′|/Σ(|s| + |s′|) over all atoms, and is 1 where their spins are the same. The counts and the mean are over the shells above that have a principal value of 5 MHz or more in HSE06, and the mean is of the changes' sizes, in the principal value whose axis lies nearest to that of HSE06's largest.", "DD-PBE0": {"overlap_of_the_atoms'_spins": 0.95, "shells_with_the_same_sign_of_a": "3 of 3", "same_strongest_shell": true, "mean_change_in_the_largest_principal_value_percent": 23}, "r²SCAN": {"overlap_of_the_atoms'_spins": 0.96, "shells_with_the_same_sign_of_a": "2 of 3", "same_strongest_shell": false, "mean_change_in_the_largest_principal_value_percent": 50}, "PBEsol": {"overlap_of_the_atoms'_spins": 0.89, "shells_with_the_same_sign_of_a": "3 of 3", "same_strongest_shell": true, "mean_change_in_the_largest_principal_value_percent": 23}}, "host_crystal": {"space_group": "F-43m", "primitive_cell_Å": ["2.7734 -2.7734 0.0000", "-2.7734 0.0000 -2.7734", "2.7734 2.7734 0.0000"], "supercell_matrix": [[3, 6, 3], [3, 0, 3], [3, 0, -3]], "nearest_image_Å": 16.6}, "run_times": ["a rough start in PBEsol or PBEsol+U, an HSE06 relaxation, and the couplings in HSE06 and then in the three other methods, and in PBEsol on a mesh, in VASP (216 atoms): 8,008 s on 32 vCPUs (Intel Xeon)."]}